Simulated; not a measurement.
{"formula": "La8CoRh5", "space_group": "I-4", "property": "electric field gradients and quadrupole couplings", "method": {"name": "r²SCAN", "program": "dft", "known_error": "In our tests on 74 crystals, 83 quadrupole couplings of various elements lay typically 10% from the measured ones, and within 25% four times in five, though small ones can be far off."}, "notes": ["The gradients are for atoms at rest. Vzz is the tensor's principal value of largest size. A coupling is the size of eQVzz/h, for the isotope's tabulated quadrupole moment Q (Stone, IAEA, INDC(NDS)-0833, 2021). A site's number counts its element's sites in the structure's order.", "The remaining notes are on the crystal's structure and ground state.", "r²SCAN puts the magnetic metals Cr, Fe and Co too low in energy beside many of their compounds, so one that has been made can seem unstable, most of all where that element is among its competing phases."], "caution": "Some of these results are doubtful; see the notes after them.", "structure": {"cell": {"a": 8.908, "c": 9.041}, "sites": [["La", "8g", 0.0515, 0.2967, 0.9302], ["La", "8g", 0.0536, 0.1964, 0.3224], ["Co", "2a", 0, 0, 0], ["Rh", "2c", 0, 0.5, 0.25], ["Rh", "8g", 0.1239, 0.2499, 0.6235]], "relaxed_in": "r²SCAN", "starting_structure": "a calculated one from the Alexandria database"}, "values": {"sites": {"La1": {"Vzz_1e21_V_per_m2": -4.88, "asymmetry": 0.21, "isotope": "139La", "quadrupole_coupling_size_MHz": 24.3, "highest_NQR_line_MHz": 5.18}, "La2": {"Vzz_1e21_V_per_m2": -5.21, "asymmetry": 0.1, "isotope": "139La", "quadrupole_coupling_size_MHz": 26.0, "highest_NQR_line_MHz": 5.56}, "Co": {"Vzz_1e21_V_per_m2": -8.11, "asymmetry": 0.0, "Vzz_axis": "along c", "isotope": "59Co", "quadrupole_coupling_size_MHz": 82.3, "highest_NQR_line_MHz": 17.6}, "Rh1": {"Vzz_1e21_V_per_m2": -12.3, "asymmetry": 0.0}, "Rh2": {"Vzz_1e21_V_per_m2": -11.6, "asymmetry": 0.14}}}, "ground_state": {"method": "r²SCAN", "program": "dft", "energy_above_hull_meV_per_atom": 48, "magnetic_order": "none"}, "notes_on_the_results": {"notes": ["By Löwdin's projections, Co's d orbitals hold 8.05 electrons, and dxy + dx²−y² − (dxz + dyz)/2 − dz² is −0.02, with z along the axis of Vzz. These counts move charge from anions to cations, so they compare only between sites with like neighbours, and to about 0.03 electron. A positive imbalance makes Vzz more positive, but uneven p orbitals, which aren't counted, often outweigh it.", "At La1, La2, Rh1 and Rh2, a coarser mesh of k-points may change the gradient by up to a quarter, or by 0.04 × 10²¹ V/m² where it is small."]}, "run_times": {"this_property": ["r²SCAN single point with electric field gradients, 2 runs (14 atoms): 21 s (256 k-points) and 42 s (500 k-points) on 16 vCPUs (AMD EPYC).", "r²SCAN single point (14 atoms, 256 k-points): 37 s on 16 vCPUs (AMD EPYC).", "Together these used 27 vCPU-minutes."]}}